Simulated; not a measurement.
{"formula": "La6SiSe2S3", "space_group": "C2/m", "property": "surface energy and work function", "of": {"face": "(1 1 -2)", "termination": "La6SiSe2S3, with La6SiSe2S3 at 3.00 Å beneath it as cut"}, "method": {"name": "r²SCAN+rVV10 on a slab", "program": "dft", "known_error": "In our r²SCAN tests, work functions were 0.2 eV too low on average and up to 0.7 (37 faces of 16 crystals), and five elements' mean surface energies within 21% of measurement; compounds' are untested."}, "notes": ["The surface stress is rough: in our test on one face of a metal, it went from 0.8 to 1.9 N/m with the mesh and the thickness.", "The cut breaks 5.5 La–S (2.94 to 3.01 Å), 3.7 La–Se (3.05 to 3.07 Å) and 1.8 La–Si (3.00 Å) bonds per nm², for the two new faces together.", "The slab is bare and stoichiometric. A learned potential (PET-OMat) chose its cut and starting positions, from which r²SCAN+rVV10 relaxed it. A reconstruction may have been missed, and no other thickness was tried."], "structure": {"cell": {"a": 18.486, "b": 4.255, "c": 8.48, "beta": 102.97}, "sites": [["La", "4i", 0.1619, 0, 0.5907], ["La", "4i", 0.1652, 0, 0.0738], ["La", "4i", 0.4983, 0, 0.248], ["Si", "2a", 0, 0, 0], ["Se", "4i", 0.3309, 0, 0.6631], ["S", "2c", 0, 0, 0.5], ["S", "4i", 0.3324, 0, 0.1683]], "relaxed_in": "r²SCAN+rVV10", "starting_structure": "a calculated one from the Alexandria database", "slab": {"atoms": 48, "thickness_A": 12.0, "surface_cell": {"a": 9.48, "b": 12.01, "gamma": 71.7}}}, "values": {"surface_energy_J_per_m2": 0.79, "work_function_eV": 2.45, "tensile_surface_stress_averaged_over_directions_N_per_m": 1.0, "outer_atoms_move_out_from_slab_middle_A": {"La": -0.15, "Se": 0.11, "S": 0.04, "Si": 0.06}}, "ground_state": {"method": "r²SCAN+rVV10", "program": "dft", "energy_above_hull_meV_per_atom": 18, "magnetic_order": "none"}, "run_times": {"this_property": ["The learned potential PET-OMat, first guess at the structure, which DFT may not use (12 atoms): 7 s on 4 vCPUs (AMD EPYC).", "The learned potential PET-OMat, screening and relaxations of candidate slabs, 3 runs (at most 112 atoms): from 33 s (1 face) to 3.0 min (17 faces) on 16 vCPUs (AMD EPYC), summing to 4.2 min.", "r²SCAN+rVV10 relaxation in a fixed cell, 5 runs (cell with vacuum): from 53 s (48 atoms, 12 k-points, 4 steps) to 84 s (24 atoms, 36 k-points, 5 steps) on 16 vCPUs, summing to 5.6 min.", "r²SCAN+rVV10 single point, 9 runs: from 27 s (24 atoms, 91 k-points, cell with vacuum) to 92 s (24 atoms, 78 k-points, cell with vacuum) on 16 vCPUs (AMD EPYC), summing to 7.3 min.", "Together these used 4.6 vCPU-hours.", "These runs were for 5 cuts of its faces together."]}}